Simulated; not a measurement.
{"formula": "LiGeF5", "space_group": "C2/c", "property": "relaxed structure and formation energy", "method": {"name": "r²SCAN", "program": "dft", "known_error": "On oxides and halides in our tests, it missed measured formation enthalpies by 0.07 eV per atom and volumes by 1% on average. Its competing phases and elements may have used any of our builds. Put on one zero, their energies agreed within 0.13 meV per atom in nine of ten, but about one magnetic run in fifty ended in another state."}, "notes": ["A learned potential took the relaxation's first steps, and DFT finished it. No distortion of lower symmetry was looked for, except any that an order of spins or orbitals brings, so the crystal may be unstable against one.", "The hull is built from a list of measured and predicted phases of these elements, in the same method. Most of those were relaxed by a learned potential and then loosely by DFT, which in a few left the potential's cell as it was.", "A label such as F1 counts that element's sites, in the structure's order.", "The formation energy is relative to bcc Li, diamond Ge and F₂ molecules.", "Our list of phases has no other structure of this formula, so none was compared.", "The gap of a halide in r²SCAN is typically 25 to 35% too narrow, by our tests."], "values": {"formation_energy_eV_per_atom": -2.818, "energy_above_hull_meV_per_atom": 0, "cohesive_energy_eV_per_atom": 4.23, "band_gap_eV": 6.55, "gap_is_direct": true, "least_direct_gap_eV": 6.55, "density_g_per_cm3": 3.39, "volume_Å3_per_atom": 12.21, "magnetic_order": "none", "dimensions_of_bonding": 3, "is_polar": false, "nearest_neighbours_Å": {"Ge–F": 1.77, "Li–F": 1.86}, "neighbours": {"Li": "4 F (2 at 1.86 and 2 at 1.87 Å) [LiF₄ tetrahedron, angles 100 to 131°]", "Ge": "6 F (4 at 1.77 and 2 at 1.89 Å) [GeF₆ octahedron]", "F1": "2 Ge at 1.89 Å (150° apart)", "F2": "1 Ge at 1.77 Å and 1 Li at 1.87 Å", "F3": "1 Ge at 1.77 Å and 1 Li at 1.86 Å"}, "shortest_distances_of_other_pairs_Å": {"Li–Ge": 3.42, "Ge–Ge": 3.66, "Li–Li": 3.8}, "lowest_mixture_of_other_formulas": [{"formula": "Li2GeF6", "space_group": "P4_2/mnm", "share_of_atoms": 0.643, "formation_energy_eV_per_atom": -2.968, "structure_is_from": "the Materials Project"}, {"formula": "GeF4", "space_group": "Cmce", "share_of_atoms": 0.357, "formation_energy_eV_per_atom": -2.532, "structure_is_from": "our own calculations"}], "energy_above_that_mixture_meV_per_atom": -6}, "structure": {"cell": {"a": 7.8, "b": 6.81, "c": 7.316, "beta": 118.37}, "sites": [["Li", "4e", 0, 0.4245, 0.25], ["Ge", "4a", 0, 0, 0], ["F", "4e", 0, 0.9291, 0.25], ["F", "8f", 0.0358, 0.2499, 0.463], ["F", "8f", 0.2543, 0.0376, 0.1377]], "relaxed_in": "r²SCAN", "before_relaxation": {"source": "a calculated one from the Alexandria database", "space_group": "C2/c", "cell": {"a": 8.155, "b": 6.552, "c": 7.494, "beta": 117.92}, "sites": [["Li", "4e", 0, 0.4495, 0.25], ["Ge", "4a", 0, 0, 0], ["F", "4e", 0, 0.9283, 0.25], ["F", "8f", 0.0285, 0.2659, 0.4647], ["F", "8f", 0.2461, 0.0342, 0.1323]]}}, "notes_on_the_results": {"notes": ["Through its 4 F, Li shares corners with 4 Ge. Through its 6 F, Ge shares corners with 4 Li and 2 Ge (Ge–F–Ge 150°).", "The GeF₄ in the mixture lies 4 meV per atom below a measured form, which is in space group I-43m (COD 1530188).", "No moments survive from a start with parallel spins.", "The band gap is direct, at Γ."]}, "run_times": {"relaxation_and_ground_state": ["The learned potential PET-MAD, first guess at the structure, which DFT may not use (14 atoms): 18 s on 4 vCPUs (AMD EPYC).", "r²SCAN single point, 2 runs (14 atoms): 16 s (63 k-points, spin-polarised) and 17 s (243 k-points) on 4 vCPUs (Intel Xeon).", "r²SCAN relaxation (14 atoms, 63 k-points, 9 steps): 53 s on 4 vCPUs (AMD EPYC 7R43).", "r²SCAN single point with band energies, 2 runs (14 atoms, 60 k-points): 6 s (bands at 5 k-points) and 19 s (bands at 117 k-points) on 4 vCPUs.", "Together these used 8.6 vCPU-minutes."]}}